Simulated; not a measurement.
{"formula": "HoAu3", "space_group": "Pmmn", "property": "relaxed structure and ground state", "method": {"name": "vdW-DF2", "program": "VASP 6.6.1", "in_general": "The crystal is relaxed with density functional theory in VASP, a plane-wave PAW code, using vdW-DF2, a nonlocal van der Waals functional, with spin. DFT starts from a learned potential's guess (PET-MAD or PET-OMat) where that lies near the starting structure, and from the starting structure too where the guess goes far. A few collinear magnetic orders are tried wherever a moment survives, and the relaxation keeps the starting symmetry unless such an order lowers it. All this is at 0 K, for perfectly ordered crystals, without zero-point energy, spin–orbit coupling or a Hubbard U. VASP gives the energies, forces and stresses, and our own optimiser moves the atoms and the cell, with the stress corrected for the finite cutoff.", "caveats": ["Holding 4f in the core can leave false steps in formation energy against La and Lu, which keep it in the valence. We haven't measured them in vdW-DF2. A frozen 4f shell overstates the lanthanides' contraction. In our r²SCAN tests against measured cells, insulators' volumes were typically 2% too large with Pr or Nd and 1 to 2% too small with Dy to Tm, against 0.5% too large with Y, La or Lu.", "Our PAW files hold the 4f electrons of Ho in the core, as those of a trivalent ion, so its 4f moments and levels are left out unless a method treats that shell by name."]}, "notes": ["Ho is calculated as trivalent, with its 4f electrons held in the core, so their moment and levels are left out.", "Holding 4f in the core can leave false steps in formation energy against La and Lu, which keep it in the valence. We haven't measured them in vdW-DF2. A frozen 4f shell overstates the lanthanides' contraction. In our r²SCAN tests against measured cells, insulators' volumes were typically 2% too large with Pr or Nd and 1 to 2% too small with Dy to Tm, against 0.5% too large with Y, La or Lu."], "structure": {"origin_choice": 2, "cell": {"a": 5.159, "b": 6.633, "c": 5.268}, "sites": [["Ho", "2a", 0.25, 0.25, 0.1655], ["Au", "2b", 0.25, 0.75, 0.1611], ["Au", "4e", 0.25, -0.0029, 0.6704]], "relaxed_in": "vdW-DF2", "starting_structure": "a measured one from the Crystallography Open Database", "before_relaxation": {"space_group": "Pmmn", "origin_choice": 2, "cell": {"a": 4.966, "b": 6.06, "c": 5.086}, "sites": [["Ho", "2a", 0.25, 0.25, 0.155], ["Au", "2b", 0.25, 0.75, 0.155], ["Au", "4e", 0.25, 0, 0.655]]}}, "values": {"volume_Å3_per_atom": 22.53, "density_g_per_cm3": 13.93, "formation_energy_eV_per_atom": -0.803, "band_gap_eV": 0.0, "magnetic_order_without_4f_moments": "none"}, "measured": ["Measured at an unlisted temperature: a = 4.966 Å, b = 6.060 Å and c = 5.086 Å (McMasters et al., Journal of the Less Common Metals, 1971; COD 1510499). The relaxed volume is 17.8% larger. In the measured cell, the relaxed fractional coordinates put every atom within 0.08 Å of its measured place."], "notes_on_the_results": {"notes": ["Relaxed HoAu₃: space group Pmmn, 8 atoms in the primitive cell, 22.53 Å³ per atom, 13.93 g/cm³", "Neighbours: Ho has 12 Au at 3.10 to 3.32 Å [anticuboctahedron]. Au1 has 8 Au (2 at 3.06, 2 at 3.14 and 4 at 3.20 Å) and 4 Ho (2 at 3.10 and 2 at 3.32 Å) [anticuboctahedron]. Au2 has 8 Au at 3.06 to 3.36 Å and 4 Ho (1 at 3.10, 1 at 3.14 and 2 at 3.18 Å) [anticuboctahedron].", "Formation energy: −0.803 eV per atom, from hcp Ho (space group P6_3/mmc) and fcc Au (space group Fm-3m).", "Magnetism: no moments. No lower state came from starting with parallel spins. Ho's 4f moment is left out, since its 4f electrons are held in the core.", "Band gap (vdW-DF2): none, so it is a metal. The density of states at the Fermi level, averaged over about 0.1 eV, is 0.34 per eV per atom."]}, "run_times": {"this_calculation": ["VASP, vdW-DF2 single point, 4 runs (8 atoms): from 67 s (36 k-points, spin-polarised, light settings) to 2.2 min (240 k-points) on 16 vCPUs (AMD EPYC), summing to 6.3 min.", "The learned potential PET-OMat, finite-difference Hessian to precondition DFT's relaxation, 2 runs (8 atoms): 10 to 11 s each on 4 vCPUs.", "VASP, vdW-DF2 relaxation, 2 runs (8 atoms, 6 steps): 7.5 min (120 k-points) and 9.6 min (240 k-points) on 16 vCPUs.", "VASP, vdW-DF2 single point with band energies (8 atoms, 240 k-points, bands at 142 k-points): 4.6 min on 16 vCPUs (AMD EPYC).", "Together these used 7.5 vCPU-hours."]}}